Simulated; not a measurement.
{"formula": "Re3S4Br", "space_group": "P2_1/c", "property": "band gap", "method": {"name": "HSE06, without phonons or spin–orbit coupling, but for the values that name the coupling", "program": "dft", "known_error": "We have no test on such crystals, and in our tests on other compounds of early transition metals HSE06 was usually wider than the measured gap, mostly an edge of absorption, by 0.4 to 1.0 eV."}, "notes": ["The change that spin–orbit coupling makes to the gap is from HSE06 made self-consistent with it."], "values": {"band_gap_eV": 2.5, "gap_type": "direct", "valence_top_at": "Γ", "conduction_bottom_at": "Γ", "least_direct_gap_eV": 2.5, "band_gap_with_spin_orbit_eV": 2.4, "gap_type_with_spin_orbit": "indirect, but nearly direct", "least_direct_gap_with_spin_orbit_eV": 2.42}, "measured": ["Measured on Re6S8Br2 (phase not stated): band gap 1.7 eV (probable indirect transition, photocurrent action spectrum).", "Measured on Re6S8Br2 (phase not stated): optical gap 1.7 eV (single crystal, probably indirect transition, p-type, in 0.5 M H2SO4, photocurrent action spectrum)."], "structure": {"cell": {"a": 6.411, "b": 11.572, "c": 11.27, "beta": 113.59}, "sites": [["Re", "4e", 0.0327, 0.0638, 0.1556], ["Re", "4e", 0.0348, 0.1446, 0.9428], ["Re", "4e", 0.3065, 0.5226, 0.5617], ["S", "4e", 0.2232, 0.7122, 0.4681], ["S", "4e", 0.2746, 0.0585, 0.8479], ["S", "4e", 0.2836, 0.5952, 0.7541], ["S", "4e", 0.3471, 0.1693, 0.1493], ["Br", "4e", 0.0975, 0.1413, 0.3862]], "relaxed_in": "r²SCAN", "starting_structure": "a calculated one from the Materials Project"}, "ground_state": {"method": "r²SCAN", "program": "dft", "energy_above_hull_meV_per_atom": 0, "band_gap_eV": 1.9, "band_gap_with_spin_orbit_eV": 1.84, "magnetic_order": "none"}, "run_times": {"this_property": ["HSE06 single point with band energies (32 atoms, 12 k-points, bands at 2 k-points): 4.1 min on 32 vCPUs (AMD EPYC).", "HSE06 single point with band energies (32 atoms, 6 k-points, bands at 2 k-points): 5.6 min on 16 vCPUs (Intel Xeon).", "HSE06+SOC single point with band energies (32 atoms, 6 k-points, bands at 2 k-points): 14 min on 32 vCPUs (Intel Xeon).", "Together these used 11 vCPU-hours."]}}